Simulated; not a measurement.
{"formula": "La3SnTe2", "space_group": "C2/c", "property": "orbital make-up of the electronic states", "method": {"name": "r²SCAN+rVV10, with Löwdin's projections of the states", "program": "our DFT code", "known_error": "In our tests on 61 crystals, our DFT code and VASP agreed within 0.05 eV on a centre and 1 point on a share nine times in ten, but another choice of orbitals often changes a share by 10 to 60% of itself, and typically moves a centre by 0.1 eV, or by 0.3 for an early metal's d and 0.7 for a metal's p."}, "notes": ["Our DFT code projects the states on free atoms' orbitals, made orthogonal by Löwdin's method, and our own script averages over energy, so counts and shares are approximate.", "A shell's centre is the mean energy of the middle 80% of its filled states, over all its element's atoms, and its marks are the means around their 10% and 90% points. Its count includes its share of the bonds, so a formally empty shell has one too.", "Energies are from the Fermi level, and states are counted down to −12 eV, or −17 for La 5d, Sn 5s, Sn 5p, Te 5s and Te 5p. A shell may have gaps between its marks, so its centre is a mean and needn't be a level. Weight in a distant band can pull a mark far out, and the centre too.", "Densities of states are of both spins, and are converged to about 5%, except beside narrow peaks and in dips. Those at the Fermi level are averaged over about 0.1 eV, so beside a steep edge they take in its tail.", "The rest of the states lies in shells that aren't named, such as most elements' outer s, or in no orbital, as between the atoms. Most metals' empty p shells aren't projected on, so their neighbours' counts and shares take in part of that weight.", "The d shell of La is wide enough to take in part of the neighbours' states, so its weight in the filled states and at the Fermi level can be too high.", "The f shell of La is empty in the free atom, so its count is mixed in from other states, and its weight in the filled states and at the Fermi level depends much on the projection.", "These states are calculated without spin–orbit coupling, which would split Sn 5p and Te 5p."], "values": {"filled_shells": {"La 5d": {"electrons_per_atom": 2.1, "centre_eV": -2.66, "lower_mark_eV": null, "upper_mark_eV": -0.6}, "La 4f": {"electrons_per_atom": 0.2, "centre_eV": -1.94, "lower_mark_eV": -4.3, "upper_mark_eV": -0.2}, "Sn 5s": {"electrons_per_atom": 1.4, "centre_eV": -6.94, "lower_mark_eV": -7.2, "upper_mark_eV": -6.2}, "Sn 5p": {"electrons_per_atom": 3.0, "centre_eV": -1.45, "lower_mark_eV": -2.3, "upper_mark_eV": -0.9}, "Te 5s": {"electrons_per_atom": 1.6, "centre_eV": -12.02, "lower_mark_eV": -12.2, "upper_mark_eV": -11.8}, "Te 5p": {"electrons_per_atom": 4.4, "centre_eV": -3.75, "lower_mark_eV": -4.5, "upper_mark_eV": -3.0}}, "states_at_the_fermi_level_per_eV_per_atom": 0.37, "mean_states_per_eV_per_atom_in_ranges_from_the_fermi_level": {"−1.5 to 0 eV": 0.47, "−0.3 to 0 eV": 0.3, "0 to 0.3 eV": 0.48, "0 to 1.5 eV": 1.42}, "shares_at_the_fermi_level_percent": {"La 5d": 71, "La 4f": 13, "Sn 5p": 7, "Te 5p": 5, "the rest": 5}, "states_at_the_fermi_level_per_eV_per_atom_of_its_element": {"La 5d": 0.52, "La 4f": 0.094, "Sn 5s": 0.003, "Sn 5p": 0.16, "Te 5s": 0.002, "Te 5p": 0.051}}, "structure": {"cell": {"a": 7.981, "b": 13.811, "c": 7.972, "beta": 109.62}, "sites": [["La", "4c", 0.25, 0.25, 0], ["La", "8f", 0.2405, 0.0802, 0.4989], ["Sn", "4e", 0, 0.914, 0.25], ["Te", "4e", 0, 0.2525, 0.25], ["Te", "4e", 0, 0.5828, 0.25]], "relaxed_in": "r²SCAN+rVV10", "starting_structure": "a calculated one from the Alexandria database"}, "ground_state": {"method": "r²SCAN+rVV10", "program": "our DFT code", "energy_above_hull_meV_per_atom": 0, "magnetic_order": "none"}, "notes_on_the_results": {"notes": ["Part of La 5d lies far down, among the s bands, which pull its lower mark down to −7.3 eV, so that isn't given as a value.", "Within 1.5 eV of the Fermi level the density of states, per eV and atom and averaged over about 0.1 eV, is highest (8.50) at the upper end of that range. Within 1.5 eV of the Fermi level it is lowest (0.14) at −0.70 eV."]}, "run_times": {"this_property": ["Our DFT code, r²SCAN+rVV10 single point with density of states (12 atoms, 180 k-points, 900-point k-mesh for the density of states): 87 s on 16 vCPUs (AMD EPYC)."]}}